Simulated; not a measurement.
{"material": "amorphous SiO₂/largely crystalline HfO₂ with an oxide layer of 50% Ce and 50% Dy", "family": "dipole layers between amorphous silica and largely crystalline hafnia", "design": {"dopant": "Ce", "codopant": "Dy", "share": 50}, "added_cations_1e14_per_cm2": {"Ce": 3.63, "Dy": 3.63}, "method": "Learned potentials made this structure. NEP89 quenched the two films, and PET-MAD relaxed them, and then, with every mass set to 25 u, melted the middle of the stack at 5000 K, held it at 3200 K for 4.5 ps, cooled it to 1400 K in 9 ps and then to 100 K, and relaxed it. r²SCAN in our DFT code at 500 eV (PAW, Γ point, dipole correction) then relaxed it for up to 12 steps, towards 0.12 eV/Å. Atoms tagged 0 stayed where the potentials put them, and those tagged 2 moved as one body. The undoped stacks' and crystalline oxides' values were calculated beforehand in our DFT code, with the same PAW files. A threshold shift is the vacuum step of a blank, which is the same stack with a layer of HfO₂, less this stack's. The learned potential is poor for open 4f shells, so it melted Y in place of Dy, and only the DFT relaxation tells the two apart. There Dy is trivalent, with its 4f electrons held in the core, so their levels are left out of the gap.", "check_against_measurements": "This method missed its check: for six elements, differences between mean shifts were 0.32 V off, where 0.25 was allowed and predicting no change gives 0.44. That supports a large change's direction, and not its size. The other quantities are unchecked. No measured shift was compared for Ce. Measured with Dy alone, in other stacks: about −0.25 V from a 1 nm cap, of which an unknown share reached the interface (Van Elshocht et al., Journal of Vacuum Science and Technology B 27, 209, 2009).", "limits": "There is no silicon channel, gate metal or fixed charge, and the layer was put at the interface by hand. The potentials have no explicit long-range electrostatics. PET-MAD's energies favour large dipoles more than r²SCAN's do, so it probably exaggerates differences between layers. The slab's free faces can set its gap. The melt's height is fixed by an assumed volume for each oxide, which the added thickness mostly repeats.", "note": "This is one small glass. Its step scatters from glass to glass by 0.6 to 1.2 V, depending on the layer, so only the mean of many is a prediction. A state's shares are as our DFT code divides it among the atoms, and another division would give other shares.", "caution": "Some of these results are doubtful; see the notes after them.", "zero_of_the_shifts": "The blank only adds HfO₂ to HfO₂, which should shift nothing, yet its vacuum step lies 0.26 ± 0.05 V from that of the stack with no layer, for an unknown cause. So the zero of these shifts is unsure by about that much, and those from the blank were mostly more negative than the measured ones.", "threshold_shift_of_all_cells_V": {"mean": -0.493, "standard_error": 0.064, "cells": 121, "mean_from_the_stack_with_no_layer": -0.224}, "r2SCAN": {"vacuum_step_hafnia_less_silica_eV": -0.574, "slab_gap_eV": 0.528, "highest_filled_state_shares": {"O": 0.93, "Si": 0.0, "Hf": 0.06, "Dy": 0.0, "Ce": 0.0}, "lowest_empty_state_shares": {"O": 0.03, "Si": 0.0, "Hf": 0.0, "Dy": 0.0, "Ce": 0.97}, "threshold_shift_V": -1.287, "largest_force_left_eV_per_angstrom": 0.109, "dopants": {"Ce": {"effective_coordination_number": 5.0, "oxygen_bond_angstrom": 2.229, "share_of_its_oxygens_on_Si": 0.57, "share_of_its_oxygens_on_Hf": 0.48}, "Dy": {"effective_coordination_number": 5.59, "oxygen_bond_angstrom": 2.276, "share_of_its_oxygens_on_Si": 0.57, "share_of_its_oxygens_on_Hf": 0.43}}, "Si_O_Si_bridges": 39, "oxygens_on_one_Si": 17, "O_O_bonds": 0}, "structure_from_the_learned_potentials": {"cell_angstrom": [10.5, 10.5, 29.0], "elements": "O O O O Si O Si O O O O O Si O O Si Si Si O Si Si O O O Si O Si O O Si O O O Si O O O O O Si Si O O Si O O O O O Si Si O O O O O O Si Si O Si O O O Si Si O O Si O O Si O Hf Hf O O O O O O O O O O O O Hf O O Hf Hf O O O Hf Hf O O Hf O Hf Hf O Hf Hf Hf Hf O O Hf O Hf O O O O O O O O O O Hf O O O O Hf Hf Hf Hf O O O O Hf O Hf O O Hf O O O Dy Ce O O O Dy Ce O Dy O O O O O Dy Ce O O O Ce O", "tags": "0100111100100001010001101111000100100000111011001000101111110001101011012121122222111221122212221112111211211122221211112111212221121222222121111111111111111111111111", "positions_angstrom": [[7.958, 3.794, 7.409], [6.71, 9.15, 9.522], [5.118, 6.359, 5.109], [9.864, 5.05, 5.858], [3.068, 9.261, 9.386], [0.821, 3.145, 9.643], [4.494, 3.706, 10.093], [2.072, 4.666, 16.945], [9.252, 0.925, 7.56], [0.346, 1.408, 5.428], [4.148, 2.349, 10.911], [6.62, 9.999, 7.423], [1.799, 3.466, 8.372], [5.679, 4.941, 7.198], [5.818, 0.955, 5.25], [0.669, 9.401, 10.902], [1.825, 1.175, 6.105], [2.524, 5.704, 15.765], [1.164, 7.209, 6.316], [4.845, 2.131, 5.801], [5.746, 4.946, 5.565], [5.997, 3.651, 9.44], [9.92, 4.872, 11.335], [1.703, 10.051, 6.111], [10.469, 3.386, 11.001], [3.934, 4.946, 15.301], [8.654, 5.902, 11.706], [6.42, 4.802, 16.18], [5.318, 7.782, 7.439], [0.31, 5.913, 6.89], [3.46, 8.271, 5.764], [8.944, 6.088, 13.305], [8.858, 8.914, 8.59], [5.643, 9.071, 8.372], [1.97, 10.278, 10.161], [2.117, 8.838, 8.189], [7.311, 4.863, 5.1], [4.976, 3.59, 5.049], [1.847, 2.175, 7.393], [2.095, 8.552, 6.591], [9.548, 7.589, 9.2], [5.434, 10.378, 14.557], [7.857, 0.879, 9.712], [9.296, 1.217, 5.931], [3.246, 9.078, 14.356], [3.277, 3.845, 8.988], [4.357, 10.012, 8.69], [9.771, 6.56, 7.915], [8.759, 6.962, 10.464], [6.4, 3.652, 7.882], [5.002, 7.804, 5.839], [8.697, 2.614, 5.355], [5.241, 2.682, 15.115], [8.28, 0.032, 5.382], [9.986, 10.494, 10.984], [0.391, 8.136, 9.936], [3.502, 8.055, 10.3], [8.0, 10.249, 8.599], [4.032, 10.417, 13.784], [7.762, 0.643, 12.392], [6.719, 10.214, 5.786], [3.318, 1.574, 5.527], [5.481, 2.404, 7.311], [3.973, 10.146, 12.182], [8.648, 0.947, 11.128], [8.514, 4.124, 5.913], [0.986, 3.034, 12.237], [6.064, 8.851, 5.161], [5.398, 4.283, 15.039], [5.097, 6.903, 12.781], [1.253, 4.799, 7.622], [5.676, 5.529, 12.242], [6.39, 2.435, 22.128], [8.787, 9.58, 19.904], [7.855, 2.433, 23.52], [1.597, 5.665, 14.454], [10.239, 4.121, 20.283], [1.137, 5.936, 22.131], [1.138, 9.44, 22.127], [1.14, 2.439, 22.137], [9.113, 9.449, 21.93], [3.901, 7.689, 23.886], [7.808, 0.826, 20.039], [10.303, 0.63, 20.318], [10.241, 2.36, 18.269], [6.707, 4.181, 23.95], [3.864, 9.45, 21.931], [1.055, 0.666, 18.759], [5.082, 5.998, 18.343], [3.9, 4.187, 23.897], [5.277, 7.684, 22.421], [7.86, 5.932, 23.519], [5.946, 4.572, 13.553], [1.462, 7.688, 23.939], [9.116, 2.436, 21.938], [5.271, 0.686, 22.42], [6.308, 4.238, 18.349], [2.453, 0.671, 20.17], [2.676, 7.174, 16.455], [0.021, 0.689, 22.422], [4.902, 0.677, 20.23], [6.38, 7.639, 18.693], [3.608, 9.459, 19.821], [6.713, 7.684, 23.946], [3.763, 5.948, 19.875], [8.392, 9.41, 16.68], [7.86, 9.437, 23.516], [3.848, 2.371, 19.75], [8.362, 0.699, 15.819], [4.78, 2.922, 18.002], [2.61, 5.936, 23.516], [6.387, 9.435, 22.131], [2.608, 2.437, 23.525], [9.147, 4.188, 23.893], [2.522, 4.326, 19.811], [1.456, 0.686, 23.949], [9.976, 9.775, 18.094], [2.246, 2.279, 18.253], [10.491, 5.814, 18.4], [10.234, 7.797, 20.159], [9.147, 0.685, 23.895], [7.734, 7.659, 20.165], [7.683, 4.276, 19.941], [8.996, 5.989, 19.806], [6.704, 0.686, 23.945], [5.039, 7.701, 20.34], [3.898, 0.689, 23.893], [1.459, 4.19, 23.951], [0.025, 7.689, 22.418], [8.72, 2.51, 19.764], [9.245, 2.606, 16.262], [0.024, 4.185, 22.425], [2.563, 7.494, 19.6], [9.114, 5.938, 21.934], [9.152, 7.69, 23.887], [3.867, 5.934, 21.934], [2.609, 9.44, 23.515], [3.865, 2.441, 21.939], [5.272, 4.182, 22.425], [9.493, 4.716, 16.028], [6.388, 5.932, 22.134], [0.995, 4.07, 18.588], [4.856, 9.064, 18.245], [7.808, 2.905, 17.795], [1.271, 9.007, 12.3], [7.0, 1.46, 14.172], [4.197, 8.936, 16.297], [7.704, 6.098, 18.11], [3.502, 0.51, 16.425], [3.142, 1.308, 13.861], [3.215, 7.903, 12.394], [3.096, 2.421, 16.112], [2.199, 9.588, 18.187], [10.488, 4.283, 13.964], [5.065, 4.109, 20.263], [8.589, 2.959, 14.411], [0.678, 2.606, 15.581], [7.12, 5.434, 11.505], [6.798, 8.061, 16.308], [0.88, 7.805, 18.082], [2.544, 1.39, 11.77], [9.172, 2.478, 11.116], [4.558, 4.897, 11.198], [7.439, 9.39, 18.376], [8.161, 6.254, 15.705], [9.561, 7.844, 16.26]]}, "structure_after_r2SCAN": {"cell_angstrom": [10.5, 10.5, 29.0], "elements": "O O O O Si O Si O O O O O Si O O Si Si Si O Si Si O O O Si O Si O O Si O O O Si O O O O O Si Si O O Si O O O O O Si Si O O O O O O Si Si O Si O O O Si Si O O Si O O Si O Hf Hf O O O O O O O O O O O O Hf O O Hf Hf O O O Hf Hf O O Hf O Hf Hf O Hf Hf Hf Hf O O Hf O Hf O O O O O O O O O O Hf O O O O Hf Hf Hf Hf O O O O Hf O Hf O O Hf O O O Dy Ce O O O Dy Ce O Dy O O O O O Dy Ce O O O Ce O", "tags": "0100111100100001010001101111000100100000111011001000101111110001101011012121122222111221122212221112111211211122221211112111212221121222222121111111111111111111111111", "positions_angstrom": [[7.958, 3.794, 7.409], [6.712, 9.154, 9.522], [5.118, 6.359, 5.109], [9.864, 5.05, 5.858], [3.057, 9.294, 9.382], [0.81, 3.164, 9.619], [4.488, 3.658, 10.097], [2.307, 4.749, 16.844], [9.252, 0.925, 7.56], [0.346, 1.408, 5.428], [4.052, 2.301, 10.872], [6.62, 9.999, 7.423], [1.799, 3.466, 8.372], [5.679, 4.941, 7.198], [5.818, 0.955, 5.25], [0.701, 9.524, 10.873], [1.825, 1.175, 6.105], [2.787, 5.83, 15.719], [1.164, 7.209, 6.316], [4.845, 2.131, 5.801], [5.746, 4.946, 5.565], [5.99, 3.611, 9.438], [10.034, 4.878, 11.416], [1.703, 10.051, 6.111], [10.518, 3.382, 11.001], [4.238, 5.102, 15.354], [8.748, 5.923, 11.73], [6.764, 4.941, 16.166], [5.318, 7.782, 7.439], [0.31, 5.913, 6.89], [3.46, 8.271, 5.764], [9.103, 6.175, 13.304], [8.858, 8.914, 8.59], [5.643, 9.071, 8.372], [1.979, 10.377, 10.084], [2.117, 8.838, 8.189], [7.311, 4.863, 5.1], [4.976, 3.59, 5.049], [1.847, 2.175, 7.393], [2.095, 8.552, 6.591], [9.589, 7.613, 9.201], [5.718, 10.478, 14.585], [7.835, 0.889, 9.716], [9.296, 1.217, 5.931], [3.498, 9.188, 14.382], [3.278, 3.858, 8.991], [4.357, 10.012, 8.69], [9.771, 6.56, 7.915], [8.851, 6.949, 10.469], [6.4, 3.652, 7.882], [5.002, 7.804, 5.839], [8.697, 2.614, 5.355], [5.512, 2.813, 15.182], [8.28, 0.032, 5.382], [9.982, 10.563, 10.967], [0.404, 8.214, 9.981], [3.436, 8.122, 10.362], [7.977, 10.238, 8.621], [4.344, 10.48, 13.786], [7.807, 0.766, 12.421], [6.719, 10.214, 5.786], [3.318, 1.574, 5.527], [5.481, 2.404, 7.311], [4.167, 10.154, 12.198], [8.645, 1.017, 11.113], [8.514, 4.124, 5.913], [1.049, 2.983, 12.21], [6.064, 8.851, 5.161], [5.693, 4.415, 15.081], [5.146, 6.91, 12.674], [1.253, 4.799, 7.622], [5.762, 5.523, 12.213], [6.861, 2.587, 22.15], [9.24, 9.729, 19.932], [8.326, 2.585, 23.542], [1.93, 5.803, 14.349], [10.7, 4.236, 20.306], [1.608, 6.088, 22.153], [1.608, 9.592, 22.149], [1.61, 2.591, 22.159], [9.584, 9.601, 21.952], [4.372, 7.841, 23.908], [8.265, 0.973, 20.072], [10.769, 0.798, 20.318], [10.675, 2.492, 18.235], [7.178, 4.333, 23.972], [4.335, 9.602, 21.953], [1.509, 0.812, 18.754], [5.518, 6.16, 18.35], [4.37, 4.339, 23.919], [5.748, 7.836, 22.443], [8.33, 6.084, 23.541], [6.107, 4.637, 13.546], [1.933, 7.84, 23.961], [9.586, 2.588, 21.96], [5.742, 0.838, 22.442], [6.728, 4.377, 18.388], [2.91, 0.816, 20.149], [2.904, 7.275, 16.455], [0.492, 0.841, 22.444], [5.361, 0.824, 20.234], [6.823, 7.801, 18.685], [4.094, 9.617, 19.859], [7.183, 7.836, 23.968], [4.227, 6.113, 19.904], [8.882, 9.548, 16.713], [8.33, 9.589, 23.538], [4.302, 2.523, 19.758], [8.764, 0.833, 15.833], [5.234, 3.047, 18.038], [3.08, 6.088, 23.538], [6.857, 9.587, 22.153], [3.079, 2.589, 23.547], [9.618, 4.34, 23.916], [2.984, 4.513, 19.766], [1.926, 0.838, 23.971], [10.445, 9.924, 18.116], [2.672, 2.452, 18.258], [10.884, 5.937, 18.431], [10.685, 7.949, 20.181], [9.617, 0.837, 23.917], [8.18, 7.796, 20.162], [8.136, 4.404, 19.973], [9.407, 6.116, 19.843], [7.175, 0.838, 23.967], [5.506, 7.877, 20.345], [4.368, 0.841, 23.915], [1.93, 4.342, 23.973], [0.495, 7.841, 22.44], [9.188, 2.642, 19.796], [9.636, 2.741, 16.266], [0.494, 4.337, 22.447], [3.022, 7.635, 19.598], [9.585, 6.09, 21.956], [9.622, 7.842, 23.909], [4.338, 6.086, 21.956], [3.079, 9.592, 23.537], [4.335, 2.593, 21.961], [5.742, 4.334, 22.447], [9.912, 4.817, 15.98], [6.859, 6.084, 22.156], [1.412, 4.218, 18.626], [5.301, 9.225, 18.227], [8.245, 3.07, 17.796], [1.4, 9.309, 12.287], [7.292, 1.59, 14.287], [4.281, 9.149, 16.427], [8.12, 6.214, 18.128], [3.623, 0.654, 16.379], [3.469, 1.392, 13.848], [3.296, 7.972, 12.475], [3.316, 2.626, 16.057], [2.664, 9.696, 18.197], [10.706, 4.434, 13.88], [5.522, 4.266, 20.273], [8.924, 3.072, 14.41], [1.07, 2.691, 15.486], [7.224, 5.439, 11.499], [7.331, 8.189, 16.331], [1.26, 7.929, 18.17], [2.576, 1.28, 11.896], [9.178, 2.542, 11.064], [4.636, 4.813, 11.232], [7.904, 9.543, 18.39], [8.554, 6.405, 15.796], [10.026, 7.963, 16.32]]}, "notes_on_the_results": {"known_limit": "Where our DFT code holds a lanthanide's 4f shell in the core, it uses pslibrary's PAW files with an added f projector. That projector was set by agreement with VASP, so a repeat in VASP isn't wholly independent. "}, "run_times": ["melt and quench of 2 cells with the learned potential PET-MAD, 64 runs (166 atoms): 2,069 to 6,482 s each on 4 vCPUs (AMD EPYC, Intel Xeon).", "r²SCAN relaxation in our DFT code, 128 runs (166 atoms): 449 to 12,205 s each on 16 vCPUs (AMD EPYC, Intel Xeon).", "HSE06 single point in our DFT code, 3 runs (166 atoms): 586 to 864 s each on 16 vCPUs (AMD EPYC, Intel Xeon)."]}